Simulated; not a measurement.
{"formula": "BiCu2AlSe4", "space_group": "I-42m", "property": "Seebeck coefficient against doping and temperature", "of": {"carriers": "electrons"}, "method": {"name": "Boltzmann equation at a constant relaxation time, on HSE06's bands with spin–orbit coupling, as our own script fitted them to its levels and r²SCAN's", "program": "The DFT code and BoltzTraP2 26.3.1", "known_error": "In our tests on five undoped semimetals at 300 K, it had the wrong sign in two, and missed the measured coefficients by 8 to 79 μV/K, while it gave another, Fe₂VAl, a false gap of about 1 eV. In later tests with the DFT code on ScAs and WSi₂, whose bands overlap by over 1 eV, it had the right signs, and missed their small coefficients by up to 7 μV/K. In our tests on 16 doped crystals with gaps under 1 eV in r²SCAN, it missed 66 measured coefficients by 20 μV/K in the median, and nine in ten by under 70."}, "notes": ["BoltzTraP2 interpolated the bands from 282 k-points that symmetry leaves distinct, and misses further points near the edges by about 2 meV.", "Each mass is that of one parabolic band with as many electrons and the same conductivity or Seebeck coefficient. Those are of the electrons alone, and count the undoped crystal's own among them.", "The values without an axis are for grains of all orientations side by side.", "While one sign of carrier conducts, the coefficient depends on how the relaxation time changes with energy, and not on its length. The second set of values has scattering in proportion to the density of states, which in doped crystals missed measurements by more, nearly always falling short, and sometimes had the wrong sign.", "Doping only moves the Fermi level in the static crystal's bands, which is crude at 10²¹ per cm³. Phonon drag and polarons are left out, and whether the crystal can be so doped or so heated isn't calculated.", "The remaining notes are on the crystal's structure and ground state.", "The ground state's two gaps alone don't show whether spin–orbit coupling has inverted the bands.", "r²SCAN+rVV10 puts Cu's and Ag's filled d levels too high, so such a compound's gap is typically 0.6 to 1.1 eV too narrow, and can close.", "With spin–orbit coupling a gap in r²SCAN+rVV10 is usually too narrow, unless the bands are inverted, so it needn't be nearer the real one than the gap without."], "caution": "Some of these results are doubtful; see the notes after them.", "values": {"net_doping_per_cm3": [1e+18, 1e+19, 1e+20, 1e+21], "seebeck_coefficient_microvolt_per_K": {"300 K": [-494, -298, -110, -27], "600 K": [60, -275, -177, -56], "900 K": [85, -4, -203, -79]}, "seebeck_coefficient_with_scattering_by_density_of_states_microvolt_per_K": {"300 K": [-484, -288, -101, -5], "600 K": [-158, -309, -155, -8], "900 K": [-105, -160, -181, -19]}, "seebeck_coefficient_by_axis_microvolt_per_K": {"a": {"300 K": [-495, -300, -112, -28], "600 K": [95, -267, -181, -59], "900 K": [109, 18, -206, -83]}, "c": {"300 K": [-491, -294, -102, -4], "600 K": [-247, -324, -156, -17], "900 K": [-179, -215, -184, -33]}}, "conductivity_over_relaxation_time_1e18_per_ohm_m_s": {"300 K": [0.033, 0.32, 3.2, 35], "600 K": [0.21, 0.38, 3.2, 34], "900 K": [1.2, 1.2, 3.4, 32]}, "conductivity_over_relaxation_time_by_axis_1e18_per_ohm_m_s": {"a": {"300 K": [0.04, 0.4, 4.0, 49], "600 K": [0.29, 0.48, 4.1, 48], "900 K": [1.7, 1.7, 4.4, 45]}, "c": {"300 K": [0.017, 0.17, 1.6, 7.5], "600 K": [0.065, 0.17, 1.5, 7.4], "900 K": [0.3, 0.35, 1.4, 7.0]}}, "undoped_seebeck_coefficient_microvolt_per_K": {"300 K": 234, "600 K": 138, "900 K": 95}, "undoped_seebeck_coefficient_with_scattering_by_density_of_states_microvolt_per_K": {"300 K": -2, "600 K": -95, "900 K": -97}, "undoped_seebeck_coefficient_by_axis_microvolt_per_K": {"a": {"300 K": 283, "600 K": 171, "900 K": 119}, "c": {"300 K": -174, "600 K": -199, "900 K": -173}}, "undoped_conductivity_over_relaxation_time_1e18_per_ohm_m_s": {"300 K": 0.0022, "600 K": 0.22, "900 K": 1.2}, "undoped_conductivity_over_relaxation_time_by_axis_1e18_per_ohm_m_s": {"a": {"300 K": 0.003, "600 K": 0.3, "900 K": 1.7}, "c": {"300 K": 0.00073, "600 K": 0.059, "900 K": 0.29}}, "undoped_carriers_of_each_sign_per_cm3": {"300 K": 2.5e+16, "600 K": 2.7e+18, "900 K": 1.6e+19}, "fermi_level_above_the_conduction_band_bottom_eV": {"300 K": [-0.09, -0.03, 0.06, 0.42], "600 K": [-0.17, -0.1, 0.04, 0.4], "900 K": [-0.16, -0.14, 0.0, 0.38]}, "conductivity_mass_in_electron_masses": {"300 K": [0.87, 0.87, 0.88, 0.8], "600 K": [0.87, 0.87, 0.87, 0.82], "900 K": [0.87, 0.87, 0.86, 0.87]}, "seebeck_mass_in_electron_masses": {"300 K": [1.0, 1.0, 0.87, 0.89], "600 K": [0.89, 0.89, 0.85, 0.95], "900 K": [0.87, 0.87, 0.86, 0.92]}, "highest_power_factor_over_relaxation_time_1e10_W_per_m_K2_s": {"300 K": 4.3, "600 K": 11, "900 K": 22}, "doping_at_that_power_factor_per_cm3": {"300 K": 5e+19, "600 K": 6e+20, "900 K": 6e+20}, "seebeck_coefficient_at_that_power_factor_microvolt_per_K": {"300 K": -163, "600 K": -71, "900 K": -105}, "with_a_coefficient_of_at_least_100_microvolt_per_K": {"highest_power_factor_over_relaxation_time_1e10_W_per_m_K2_s": {"600 K": 11}, "doping_at_that_power_factor_per_cm3": {"600 K": 3e+20}, "seebeck_coefficient_at_that_power_factor_microvolt_per_K": {"600 K": -101}}, "gap_of_these_bands_eV": 0.38}, "structure": {"cell": {"a": 5.896, "c": 11.106}, "sites": [["Bi", "2a", 0, 0, 0], ["Cu", "4d", 0, 0.5, 0.25], ["Al", "2b", 0, 0, 0.5], ["Se", "8i", 0.2176, 0.2176, 0.359]], "relaxed_in": "r²SCAN+rVV10", "starting_structure": "a calculated one from the Alexandria database"}, "ground_state": {"method": "r²SCAN+rVV10", "program": "dft", "energy_above_hull_meV_per_atom": 87, "magnetic_order": "none"}, "notes_on_the_results": {"notes": ["The bands are r²SCAN's, corrected by a fit to HSE06's own levels at 39 k-points. Near the edges the fit misses a point that is left out of it by about 5 meV, on average.", "The bands have a gap of 0.38 eV, against a gap of 0.14 eV in r²SCAN with spin–orbit coupling. HSE06 was made self-consistent on a thin k-mesh, which can widen a narrow gap by about 0.05 eV.", "Within 0.3 eV of their bottom, the conduction bands have minima at a point near k = (0.07, 0.07, 1) (one valley, in one spin–orbit branch). Here k is in the reciprocal axes of the conventional cell. Valleys with a barrier of under 15 meV between them count as one. Where the coupling parts the spins, a valley that is named for a point may lie beside it.", "The undoped crystal's own electrons and holes change the coefficient by 10 μV/K or more up to 10¹⁹ per cm³ at 600 K and up to 10²⁰ at 900 K, and the second set's often at heavier doping and lower temperature too. Those values, of which some even have their sign reversed, hang on the gap, and on giving electrons and holes the same relaxation time.", "The undoped values hang on the gap, and the coefficient above all on the assumption that electrons and holes have the same relaxation time. At 300, 600 and 900 K the two sets disagree even in its sign, so the bands alone don't settle it. At 300 K they hold only for a perfect crystal, since a real one's defects can outnumber so few carriers.", "The highest power factor is sought among the dopings of 10¹⁷ to 10²¹ per cm³ that give the coefficient the carriers' own sign, and leave the Fermi level within 0.5 eV of the gap. At 600 K its coefficient is under 100 μV/K in size, so the carriers' own conduction of heat would leave a poor thermoelectric."]}, "run_times": {"this_property": ["r²SCAN single point, 2 runs (8 atoms): 10 s (75 k-points) and 14 s (200 k-points) on 4 vCPUs (AMD EPYC).", "r²SCAN single point with band energies, 2 runs (8 atoms, 147 k-points): 9 s (bands at 11 k-points) and 25 s (bands at 70 k-points) on 4 vCPUs (AMD EPYC).", "r²SCAN+SOC single point with band energies, 7 runs (8 atoms, 5×5×5 k-mesh): from 10 s (bands at 27 k-points) to 79 s (bands at 65 k-points) on 16 vCPUs, summing to 3.5 min.", "r²SCAN+SOC single point with band energies, 2 runs (8 atoms, 5×5×5 k-mesh): 54 s (bands at 4 k-points) and 56 s (bands at 5 k-points) on 4 vCPUs (Intel Xeon).", "Gaussian-process model of a hybrid's correction to the bands, 3 runs: 1 s each on 4 vCPUs (AMD EPYC), summing to 3 s.", "HSE06+SOC single point with band energies, 2 runs (8 atoms, 16 k-points, light settings): 3.2 min (bands at 19 k-points) and 3.2 min (bands at 15 k-points) on 16 vCPUs (Intel Xeon).", "BoltzTraP2, band interpolation and Boltzmann transport (8 atoms, 10 bands, 282 irreducible k-points): 6 s on 4 vCPUs (AMD EPYC).", "BoltzTraP2, band interpolation and search for valleys (8 atoms, 10 bands, 282 irreducible k-points): 5 s on 4 vCPUs (AMD EPYC).", "Together these used 2.9 vCPU-hours."]}}